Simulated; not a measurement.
{"formula": "Ca3ZnIn2", "space_group": "Cmmm", "property": "optical response and colour of a metal", "method": {"name": "r²SCAN", "program": "dft", "known_error": "In our tests on 21 metals, its reflectance near 633 nm missed the measured one by 4 percentage points in the median, but by 19 to 28 in copper, TiN and AuAl₂, and in an earlier test by 38 in VN."}, "notes": ["The spectrum is that of independent particles, without local fields or spin–orbit coupling. The free electrons' damping isn't calculated, but taken as 0.1 eV. The transitions between bands are smeared by 0.1 eV, and their lifetimes, which would smooth peaks and dips, are left out.", "A reflectance is a flat surface's at normal incidence, and the colour is that of its mirror reflection in daylight. They and ε are means over polarisations. The film is free-standing and has that mean ε, and the sunlight is AM1.5G. The sphere is far smaller than the wavelength, and a value for a range is a mean over photon energy.", "The lowest plasmon is taken as the first energy at which ε₁ rises through zero with an ε₂ under 2, or under 5 if that zero is sharp. The strongest peak of energy loss can lie far higher. Over 8 eV ε₁ often grazes zero, so the plasmon can be many eV wide, and another zero could have counted. Its energy hasn't been tested against measurement."], "values": {"unscreened_plasma_energy_of_free_electrons_eV": 6.0, "least_unscreened_plasma_energy_over_polarisations_eV": 5.9, "polarisation_of_plasmon_and_onset": "none, as they are those of the mean ε", "lowest_plasmon_eV": 11.43, "interband_onset_eV": null, "reflectance_percent": {"450 nm": 56, "550 nm": 58, "633 nm": 59, "650 nm": 60}, "permittivity_at_633_nm": {"ε1": -6.4, "ε2": 13}, "interband_ε2": {"0.5 eV": 21, "0.75 eV": 10, "1 eV": 8.4, "1.25 eV": 12, "1.5 eV": 14, "2 eV": 12, "3 eV": 7.9, "5 eV": 4.5}, "plasmonic_quality_−ε1/ε2_at_633_nm": 0.51, "colour_CIELAB": {"L*": 81, "a*": 1, "b*": 2, "C*": 2}, "sunlight_absorbed_by_an_opaque_piece_percent": 33, "daylight_through_a_10_nm_film_percent": 35, "width_of_hyperbolic_range_eV": 0.0, "absorption_of_a_small_sphere_in_water_um2_per_um3": {"400 to 700 nm": 25, "700 to 1350 nm": 7.1}, "mean_interband_ε2_from_800_to_2500_nm": 12}, "structure": {"cell": {"a": 5.342, "b": 15.987, "c": 3.803}, "sites": [["Ca", "2a", 0, 0, 0], ["Ca", "4i", 0, 0.3408, 0], ["Zn", "2c", 0.5, 0, 0.5], ["In", "4j", 0, 0.1708, 0.5]], "relaxed_in": "r²SCAN", "starting_structure": "a calculated one from the Alexandria database"}, "ground_state": {"method": "r²SCAN", "program": "dft", "energy_above_hull_meV_per_atom": 26, "magnetic_order": "none"}, "notes_on_the_results": {"notes": ["The free electrons' plasma energy is 6.00 eV (5.9 along a, 5.9 along b and 6.2 along c). With the transitions between bands, the lowest plasmon lies at 11.43 eV, where the mean ε₁ rises through zero and ε₂, with the free electrons' part, is 0.20.", "Up to 8 eV, the mean ε₂ of the transitions between bands has local peaks of 14 at 1.5 eV and 2.5 at 7.1 eV. It is already over 1 at 0.3 eV, the lowest energy that is looked at, so no onset is given. A clear window, in which it stays under 1 just above the plasmon, is looked for only where the plasmon lies under 5 eV.", "At 633 nm, depending on the polarisation, it reflects 58% along a, 58% along b and 62% along c, a contrast of 4 points.", "The absorption of a small sphere of it in water has no strong, clear peak between 0.5 and 5 eV, but rises to 109 μm² per μm³ by 5 eV. The sphere's plasmon needs ε₁ near −3.5 and a small ε₂."]}, "run_times": {"this_property": ["r²SCAN single point with independent-particle optics (6 atoms, 384 k-points, 192-point k-mesh for the optics, 96 bands, k·p interpolation between the k-points): 66 s on 4 vCPUs (AMD EPYC)."]}}